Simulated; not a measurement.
{"formula": "Ba3InGa4", "space_group": "C2/m", "property": "electric field gradients and quadrupole couplings", "method": {"name": "r²SCAN", "program": "dft", "known_error": "In our tests on 74 crystals, 83 quadrupole couplings of various elements lay typically 10% from the measured ones, and within 25% four times in five, though small ones can be far off."}, "notes": ["The gradients are for atoms at rest. Vzz is the tensor's principal value of largest size. A coupling is the size of eQVzz/h, for the isotope's tabulated quadrupole moment Q (Stone, IAEA, INDC(NDS)-0833, 2021). A site's number counts its element's sites in the structure's order.", "Spin–orbit coupling is left out, which can move the gradients at and beside In. In our tests it moved some heavy elements' by next to nothing, and Bi's in Bi₂Se₃ by over half."], "caution": "Some of these results are doubtful; see the notes after them.", "structure": {"cell": {"a": 19.16, "b": 4.201, "c": 6.267, "beta": 97.16}, "sites": [["Ba", "2a", 0, 0, 0], ["Ba", "4i", 0.153, 0, 0.5748], ["In", "2d", 0, 0.5, 0.5], ["Ga", "4i", 0.2325, 0, 0.1301], ["Ga", "4i", 0.3486, 0, 0.9274]], "relaxed_in": "r²SCAN", "starting_structure": "a calculated one from the Alexandria database"}, "values": {"sites": {"Ba1": {"Vzz_1e21_V_per_m2": 1.21, "asymmetry": 0.26, "isotope": "137Ba", "quadrupole_coupling_size_MHz": 6.89, "highest_NQR_line_MHz": 3.48}, "Ba2": {"Vzz_1e21_V_per_m2": 2.23, "asymmetry": 0.86, "isotope": "137Ba", "quadrupole_coupling_size_MHz": 12.7, "highest_NQR_line_MHz": 7.09}, "In": {"Vzz_1e21_V_per_m2": 7.06, "asymmetry": 0.69, "isotope": "115In", "quadrupole_coupling_size_MHz": 132, "highest_NQR_line_MHz": 21.1}, "Ga1": {"Vzz_1e21_V_per_m2": -0.97, "asymmetry": 0.69, "Vzz_axis": "along b", "isotope": "69Ga", "quadrupole_coupling_size_MHz": 4.01, "highest_NQR_line_MHz": 2.16}, "Ga2": {"Vzz_1e21_V_per_m2": 2.98, "asymmetry": 0.23, "Vzz_axis": "at 70° to its shortest bond (to Ga)", "isotope": "69Ga", "quadrupole_coupling_size_MHz": 12.3, "highest_NQR_line_MHz": 6.21}}}, "ground_state": {"method": "r²SCAN", "program": "dft", "energy_above_hull_meV_per_atom": 103, "magnetic_order": "none"}, "notes_on_the_results": {"notes": ["At Ga1, a coarser mesh of k-points changes the gradient by 9%.", "By Löwdin's projections, Ga1's p orbital along the axis of Vzz holds 0.68 electrons, and the two across it 0.71 each on average; Ga2's p orbital along the axis of Vzz holds 0.68 electrons, and the two across it 0.70 each on average. These counts move charge from anions to cations, so they compare only between sites with like neighbours, and to about 0.03 electron. In our tests an imbalance of under 0.2 electron followed the gradient poorly.", "At Ba1, Ba2 and In, a coarser mesh of k-points may change the gradient by up to a quarter, or by 0.04 × 10²¹ V/m² where it is small.", "Where the asymmetry is near 1, Vzz's sign and axis say little."]}, "run_times": {"this_property": ["r²SCAN single point with electric field gradients, 2 runs (8 atoms): 12 s (750 k-points) and 32 s (1,750 k-points) on 16 vCPUs (AMD EPYC).", "r²SCAN single point (8 atoms, 384 k-points): 14 s on 16 vCPUs (AMD EPYC).", "Together these used 15 vCPU-minutes."]}}